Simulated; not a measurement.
{"formula": "NaBaP3O9", "space_group": "P2_12_12_1", "property": "point defect", "of": {"defect": "Na on Ba's site"}, "method": {"name": "r²SCAN supercell at one k-point, searched from several starting structures in PBEsol, corrected for its size, and set against HSE06's band edges", "program": "VASP 6.6.1, with our DFT code for the band edges and the permittivity, and pydefect 0.10.1 for the correction"}, "notes": ["Charges from +1 to −1 were calculated, in a supercell of 112 atoms whose images lie 11.5 Å apart. There, at one mean-value k-point, away from Γ, VASP relaxed eight defect structures with PBEsol, and then, with r²SCAN, the best at each charge that the defect held. A relaxation stops, often at its first step in the second functional, once it is predicted to gain under 4 meV more in the first or 8 meV in the second, and that gain is counted. One that runs out of steps may have up to 50 meV left. The size correction (after Kumagai and Oba) uses a static permittivity of 5.9 to 6.4 by axis.", "Only the nearest neighbours are listed, so longer bonds may be left out.", "The remaining notes are on the crystal's structure and ground state.", "The gap in r²SCAN is typically 20 to 30% too narrow, by our tests."], "caution": "Some of these results are doubtful; see the notes after them.", "structure": {"cell": {"a": 5.773, "b": 11.09, "c": 12.32}, "sites": [["Na", "4a", 0.102, 0.0245, 0.3647], ["Ba", "4a", 0.0965, 0.3925, 0.4176], ["P", "4a", 0.09, 0.2996, 0.6854], ["P", "4a", 0.1022, 0.6512, 0.6438], ["P", "4a", 0.115, 0.9121, 0.6292], ["O", "4a", 0.0106, 0.0611, 0.9275], ["O", "4a", 0.0218, 0.999, 0.5481], ["O", "4a", 0.0846, 0.1805, 0.7593], ["O", "4a", 0.0816, 0.4028, 0.7766], ["O", "4a", 0.1062, 0.7785, 0.58], ["O", "4a", 0.1224, 0.8038, 0.8846], ["O", "4a", 0.1576, 0.062, 0.1807], ["O", "4a", 0.169, 0.3741, 0.1943], ["O", "4a", 0.1845, 0.6931, 0.1271]], "relaxed_in": "r²SCAN", "starting_structure": "a measured one from the Crystallography Open Database"}, "values": {"stable_charges": null, "transition_levels": null, "formation_energy_with_fermi_level_at_valence_band_top_eV": null, "formation_energy_with_fermi_level_in_mid_gap_eV": null}, "ground_state": {"method": "r²SCAN", "program": "our DFT code", "energy_above_hull_meV_per_atom": 0, "magnetic_order": "none"}, "notes_on_the_results": {"notes": ["The band edges are HSE06's, by our DFT code, 7.5 eV apart. Aligned by the mean electrostatic potential, HSE06's valence-band top lies 0.85 eV below r²SCAN's, and its conduction-band bottom 0.31 eV above r²SCAN's, whose gap is 6.29 eV with the supercell's settings. Unless it is said below, a deep level stays put while those edges move, so its depth changes by that edge's shift.", "The defect's levels aren't settled, since at a charge of +1 a run didn't finish or didn't settle.", "The study goes on without counting those runs of the defect, so none of the numbers below is settled. That leaves no calculated state at a charge of +1, though one there may be stable. It may lie far lower, so any formation energy below may be far too high, and any charge beyond those that were calculated is a guess. As the Fermi level rises through the gap, the defect's charge goes from 0 to −1. (0/−1) lies 2.04 eV above the valence-band top and 5.41 eV below the conduction-band bottom: its hole traps itself on a pair of O that were 2.58 Å apart. That comes from the closed shell's own orbital, counted from the band edge, which avoids the self-interaction that spreads such a carrier. This level moves with that edge, so HSE06's shift is no part of its depth.", "At a charge of −1, it has 6 O at 2.38 to 2.90 Å, where Ba had 8 O at 2.67 to 3.03 Å (of which 2 O are now 3.23 to 3.31 Å away), and lies 0.3 Å off the site. At a charge of 0 the defect has the trapped hole. It is shared by two O, which close from 2.58 to 2.39 Å and hold 67% and 28% of its orbital.", "Formation energy, not settled: −0.75 eV with the Fermi level in mid-gap (0.93 eV at the valence-band top and −4.48 eV at the conduction-band bottom), under the conditions of growth that favour the defect most, with chemical potentials, counted from the elements at 0 K, of −4.05 eV for Na and −8.76 eV for Ba, in equilibrium with O₂ gas at 1000 K and 1 bar, solid NaPO₃ from the Materials Project and solid Ba₂P₆O₁₇ from the Materials Project. Under the conditions that favour it least, it costs 1.84 eV more. Where the energy is below zero, the defect would form until it had moved the Fermi level.", "At a charge of 0 the defect can capture an electron from the conduction-band bottom, which frees 5.41 eV. Its luminescence isn't settled, since its levels aren't, so these numbers are only for information. The atoms then move, by 4.0 amu^½ Å in mass-weighted distance, and give 1.48 eV to phonons, so the emission peaks at 3.93 eV. Of that relaxation, 0.37 eV is the correction for the cell's size, mostly for the ions' polarisation beyond it. The motion and its forces are only those within the cell. By the forces that set off that motion, the phonons' mean energy is 86 meV, and so the Huang–Rhys factor is 17. That makes the band 0.84 eV wide at half its height in the cold, and 0.87 eV at 300 K. The two states' parabolas cross 2.6 eV up, which is the classical barrier to capture without light. Any error in HSE06's gap passes into these energies.", "At a charge of +1 at least one starting structure didn't settle, or rearranged the whole cell, and is left out."], "on_the_method": {"known_error": "This sort of defect wasn't checked systematically, but donors' levels deeper than 0.1 eV were 0.4 eV from measured ones on average, and anion vacancies' 0.6 eV; formation energies were 0.5 eV off for Schottky and Frenkel pairs, nearly all in halides, and a like calculation of neutral oxygen vacancies was 0.8 eV off."}}, "run_times": {"this_property": ["Our DFT code, r²SCAN single point (56 atoms, 12 k-points): 51 s on 4 vCPUs (AMD EPYC).", "Our DFT code, HSE06 single point with band energies (56 atoms, 8 k-points, bands at 2 k-points): 4.3 min on 32 vCPUs (AMD EPYC).", "Our DFT code, r²SCAN single point with band energies (56 atoms, 45 k-points, bands at 4 k-points): 24 s on 16 vCPUs (AMD EPYC).", "Our DFT code, r²SCAN DFPT Γ-point phonons, permittivity and Born charges with their ground state (56 atoms, 12 k-points, further k-points of its own for the field's response): 4.7 min on 16 vCPUs (AMD EPYC).", "pydefect, finite-size charge corrections, 17 runs: 2 to 3 s each on 4 vCPUs (AMD EPYC), summing to 43 s.", "Its runs, timed or not, include those on the perfect crystal, and any on an element, but not those behind its hull of competing phases."]}}